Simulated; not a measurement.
{"formula": "BaCrSeO6", "space_group": "C2", "property": "surface energy and band edges", "of": {"face": "(1 0 -1)", "termination": "O, with BaCrSeO3 at 0.25 Å beneath it as cut"}, "method": {"name": "r²SCAN on a slab, with HSE06 for the band edges that are marked so", "program": "dft", "known_error": "Magnets with a gap are untested, and on ten faces of other crystals ionisation energies were on average 0.8 eV too low in r²SCAN and 0.4 eV off in HSE06, and up to 1.7 and 1.1 too low."}, "notes": ["The slab was started in the crystal's magnetic order, and no other was tried at the face.", "The band edges are the crystal's own, and leave out the face's states in the gap.", "The moments are sizes, for each element's outermost atoms, however deep those lie. Each is within a sphere whose radius is about 0.4 of its atom's shortest bond, so a change in that bond at the face changes the value by that alone.", "The cut breaks 6.2 Ba–O (2.66 to 2.72 Å), 3.1 Cr–O (1.94 Å) and 3.1 Se–O (1.86 Å) bonds per nm², for the two new faces together.", "The slab's atoms weren't shaken in DFT, so any distortion that orders the orbitals at the face may have been missed. In our tests with a U on six faces whose ions have a choice of orbitals, shaking lowered two surface energies, by 12 and 23%.", "The slab is bare and stoichiometric. A learned potential (PET-OMat) chose its cut and starting positions, from which r²SCAN relaxed it, with its middle held. A reconstruction may have been missed.", "The remaining notes are on the crystal's structure and ground state.", "r²SCAN can choose the wrong magnetic order, or give one to a crystal that really has none."], "caution": "Some of these results are doubtful; see the notes after them.", "structure": {"cell": {"a": 5.05, "b": 8.49, "c": 5.776, "beta": 91.51}, "sites": [["Ba", "2a", 0, 0, 0], ["Cr", "2b", 0, 0.6727, 0.5], ["Se", "2b", 0, 0.3296, 0.5], ["O", "4c", 0.1106, 0.4887, 0.68], ["O", "4c", 0.183, 0.1935, 0.6797], ["O", "4c", 0.2078, 0.8007, 0.6839]], "relaxed_in": "r²SCAN", "starting_structure": "a calculated one from the Alexandria database", "slab": {"atoms": 162, "thickness_A": 17.3, "surface_cell": {"a": 7.57, "b": 16.98, "gamma": 89.8}}}, "values": {"surface_energy_J_per_m2": 0.43, "ionisation_energy_eV": 5.39, "electron_affinity_eV": 4.42, "ionisation_energy_hse06_eV": 6.72, "electron_affinity_hse06_eV": 3.83, "gap_at_face_eV": 0.44, "filled_surface_states_above_valence_top_eV": 0.53, "tensile_surface_stress_averaged_over_directions_N_per_m": 0.4, "outer_atoms_move_out_from_slab_middle_A": {"O": 0.31}, "moment_within_spheres_of_topmost_atoms_μB": {"Cr": 0.76}, "their_moment_within_spheres_in_the_crystal_μB": {"Cr": 1.6}}, "ground_state": {"method": "r²SCAN", "program": "dft", "energy_above_hull_meV_per_atom": 149, "magnetic_order": "antiferromagnetic"}, "notes_on_the_results": {"notes": ["Another cut of this face, which the learned potential puts about as low or lower, wasn't calculated to the end or failed a check.", "The remaining notes are on the crystal's structure and ground state.", "Without a U, the gap in r²SCAN of a compound with moments on an open d shell can be several times too narrow."]}, "run_times": {"this_property": ["The learned potential PET-OMat, first guess at the structure, which DFT may not use (18 atoms): 10 s on 4 vCPUs (AMD EPYC).", "The learned potential PET-OMat, screening and relaxations of candidate slabs, 4 runs: from 59 s (at most 96 atoms, 1 face) to 6.4 min (at most 96 atoms, 12 faces) on 16 vCPUs, summing to 12 min.", "r²SCAN relaxation in a fixed cell, 10 runs (spin-polarised, cell with vacuum): from 2.0 min (36 atoms, 15 k-points, 8 steps) to 28 min (162 atoms, 6 k-points, 10 steps) on 16 vCPUs, summing to 82 min.", "r²SCAN single point, 21 runs (spin-polarised): from 24 s (54 atoms, 6 k-points, cell with vacuum) to 26 min (90 atoms, 48 k-points, cell with vacuum) on 16 vCPUs, summing to 1.8 h.", "r²SCAN single point with band energies, 4 runs (spin-polarised): from 24 s (18 atoms, 90 k-points, bands at 1 k-point) to 32 min (162 atoms, 8 k-points, bands at 17 k-points, cell with vacuum) on 16 vCPUs, summing to 61 min.", "r²SCAN single point with band energies (18 atoms, 32 k-points, bands at 1 k-point, spin-polarised): 41 s on 4 vCPUs (Intel Xeon).", "HSE06 single point with band energies (18 atoms, 32 k-points, bands at 2 k-points, spin-polarised): 97 s on 16 vCPUs (AMD EPYC).", "HSE06 single point, 4 runs (spin-polarised, cell with vacuum): from 7.8 min (54 atoms, 6 k-points) to 24 min (108 atoms, 3 k-points) on 16 vCPUs, summing to 62 min.", "Together these used 87 vCPU-hours.", "These runs were for 4 cuts of its faces together."]}}